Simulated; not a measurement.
{"formula": "BaAg2Al4", "space_group": "Cmmm", "property": "relaxed structure and formation energy", "method": {"name": "r²SCAN", "program": "dft", "known_error": "On alloys and other crystals with few anions or none in our tests, it missed measured formation enthalpies by 0.05 eV per atom and volumes by 1.5% on average. Its competing phases and elements may have used any of our builds. Put on one zero, their energies agreed within 0.13 meV per atom in nine of ten, but about one magnetic run in fifty ended in another state."}, "notes": ["A learned potential took the relaxation's first steps, and DFT finished it. No distortion of lower symmetry was looked for, except any that an order of spins or orbitals brings, so the crystal may be unstable against one.", "The hull is built from a list of measured and predicted phases of these elements, in the same method. Most of those were relaxed by a learned potential and then loosely by DFT, which in a few left the potential's cell as it was.", "In our tests the cohesive energies of 22 transition metals missed by 0.4 eV per atom on average, and a compound carries its elements' errors in proportion.", "The states at the Fermi level are averaged over about 0.1 eV.", "A label such as Al1 counts that element's sites, in the structure's order.", "The formation energy is relative to bcc Ba, fcc Ag and fcc Al.", "Our list of phases has no other structure of this formula, so none was compared."], "structure": {"cell": {"a": 4.406, "b": 15.893, "c": 4.292}, "sites": [["Ba", "2a", 0, 0, 0], ["Ag", "4j", 0, 0.4049, 0.5], ["Al", "4i", 0, 0.306, 0], ["Al", "4j", 0, 0.1908, 0.5]], "relaxed_in": "r²SCAN", "before_relaxation": {"source": "a calculated one from the Alexandria database", "space_group": "Cmmm", "cell": {"a": 4.503, "b": 15.258, "c": 4.503}, "sites": [["Ba", "2a", 0, 0, 0], ["Ag", "4j", 0, 0.4025, 0.5], ["Al", "4i", 0, 0.3059, 0], ["Al", "4j", 0, 0.1906, 0.5]]}}, "values": {"formation_energy_eV_per_atom": -0.15, "energy_above_hull_meV_per_atom": 100, "cohesive_energy_eV_per_atom": 3.31, "band_gap_eV": 0.0, "states_at_fermi_level_per_eV_per_atom": 0.38, "unenhanced_sommerfeld_coefficient_mJ_per_K2_per_mol_of_atoms": 0.9, "density_g_per_cm3": 5.09, "volume_Å3_per_atom": 21.47, "magnetic_order": "none", "dimensions_of_bonding": 3, "is_polar": false, "nearest_neighbours_Å": {"Ag–Al": 2.66, "Ba–Ag": 3.43}, "neighbours": {"Ba": "8 Ag at 3.43 Å and 8 Al (4 at 3.71 and 4 at 3.79 Å)", "Ag": "4 Al (2 at 2.66 and 2 at 2.68 Å), 1 Ag at 3.02 Å and 4 Ba at 3.43 Å [1 more Al at 3.40 Å]", "Al1": "2 Ag at 2.66 Å, 8 Al (2 at 2.82, 2 at 2.83 and 4 at 3.08 Å) and 2 Ba at 3.79 Å", "Al2": "2 Ag at 2.68 Å, 8 Al (2 at 2.82, 2 at 2.90 and 4 at 3.08 Å) and 2 Ba at 3.71 Å [1 more Ag at 3.40 Å]"}, "lowest_mixture_of_other_formulas": [{"formula": "Ba2Ag5Al5", "space_group": "Amm2", "share_of_atoms": 0.686, "formation_energy_eV_per_atom": -0.306, "structure_is_from": "the Materials Project"}, {"formula": "Al", "share_of_atoms": 0.171}, {"formula": "BaAl4", "space_group": "I4/mmm", "share_of_atoms": 0.143, "formation_energy_eV_per_atom": -0.28, "structure_is_from": "the Materials Project"}], "energy_above_that_mixture_meV_per_atom": 100}, "notes_on_the_results": {"notes": ["No moments survive from a start with parallel spins."]}, "run_times": {"relaxation_and_ground_state": ["The learned potential PET-MAD, first guess at the structure, which DFT may not use (7 atoms): 10 s on 4 vCPUs (AMD EPYC).", "r²SCAN single point, 4 runs (7 atoms): from 8 s (75 k-points, spin-polarised) to 12 s (576 k-points) on 4 vCPUs (AMD EPYC), summing to 38 s.", "r²SCAN relaxation, 3 runs (7 atoms): from 7 s (280 k-points, 2 steps) to 28 s (280 k-points, 22 steps) on 16 vCPUs (AMD EPYC), summing to 59 s.", "r²SCAN single point with band energies (7 atoms, 320 k-points, bands at 262 k-points): 7 s on 16 vCPUs (AMD EPYC).", "Together these used 21 vCPU-minutes."]}}